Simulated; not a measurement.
{"material": "amorphous Si₈₉B₁₁ at 2.244 g/cm³", "nominal_atomic_percent": {"B": 11.0, "Si": 89.0}, "how_its_cells_were_made": "Learned potentials (NEPs) cooled 6 melts of about 100 atoms (starting temperature 2500 to 2900 K) at 5.4 to 360 K/ps, at the stated density. Of several coolings of each, the amorphous one of lowest energy was annealed by the learned potential PET-MAD. The amorphous ones were 3 from NEP89 and 3 from the NEP fitted to PBEsol. VASP, in r²SCAN+rVV10 without spin, then relaxed each glass's atoms at 0 K. Springs hindered gas molecules from forming while it was hot. The density is an input. So fast a quench leaves far more dangling bonds than a real film has, and the composition may really crystallise or unmix.", "cell": "Number 3 of 6. One cell's values scatter about the glass's.", "atoms_in_the_cell": {"B": 12, "Si": 91}, "structure": {"method": "A learned potential's quench, last relaxed in r²SCAN+rVV10 by our DFT code.", "cubic_cell_side_angstrom": 12.572, "positions_angstrom": {"B": [[12.29, 6.38, 5.68], [7.43, 5.57, 5.42], [11.33, 4.99, 6.33], [11.57, 3.32, 5.36], [8.12, 5.84, 3.71], [10.74, 6.08, 4.98], [8.51, 4.42, 4.81], [9.54, 6.9, 3.9], [10.29, 4.36, 5.13], [7.12, 6.23, 2.39], [9.75, 5.16, 3.75], [7.81, 7.26, 4.71]], "Si": [[9.7, 8.23, 5.37], [5.5, 3.93, 8.33], [2.79, 10.61, 7.7], [9.41, 8.24, 7.69], [6.66, 8.89, 3.99], [8.95, 1.93, 2.39], [11.12, 1.42, 5.92], [9.67, 3.58, 11.39], [12.51, 9.13, 3.09], [8.78, 5.07, 0.39], [4.79, 11.12, 0.24], [7.23, 6.58, 10.51], [6.44, 2.5, 11.72], [8.52, 1.4, 8.42], [10.62, 1.42, 11.48], [6.46, 11.85, 1.75], [5.13, 12.08, 3.7], [11.74, 4.56, 11.87], [0.86, 2.96, 4.56], [12.4, 0.67, 7.75], [8.99, 12.33, 11.73], [6.31, 10.84, 5.34], [1.04, 9.3, 0.99], [3.98, 1.53, 3.67], [0.35, 7.55, 7.22], [0.12, 6.88, 3.8], [9.2, 3.66, 9.1], [4.45, 11.68, 10.51], [2.23, 0.38, 7.4], [4.21, 2.98, 12.25], [1.4, 0.55, 10.79], [9.78, 10.37, 4.27], [0.96, 10.83, 4.54], [10.85, 7.54, 2.39], [5.58, 4.65, 5.98], [3.2, 10.67, 3.45], [11.94, 10.99, 8.18], [10.05, 4.05, 2.12], [7.61, 1.05, 0.62], [2.7, 10.12, 10.06], [11.16, 7.28, 8.89], [10.89, 8.08, 11.16], [3.3, 0.99, 9.46], [4.48, 8.71, 2.92], [12.28, 1.79, 9.82], [7.8, 2.58, 4.38], [5.78, 8.25, 9.71], [0.48, 10.96, 10.34], [0.83, 9.81, 6.72], [12.15, 3.46, 1.27], [8.85, 7.26, 12.02], [2.98, 2.06, 1.51], [8.15, 10.06, 2.26], [8.31, 11.79, 9.51], [2.11, 5.97, 7.55], [6.63, 2.22, 9.37], [11.49, 12.1, 4.41], [10.58, 0.16, 2.34], [4.01, 6.38, 6.2], [2.92, 6.28, 11.57], [2.61, 11.05, 1.22], [5.4, 7.89, 7.4], [9.57, 10.57, 7.96], [7.54, 6.99, 6.98], [5.34, 5.28, 2.63], [0.07, 4.12, 9.8], [1.44, 7.04, 0.63], [8.5, 11.43, 5.96], [5.09, 8.8, 0.55], [5.09, 10.2, 7.2], [3.91, 8.3, 11.08], [11.84, 10.0, 12.15], [1.55, 3.7, 2.44], [6.18, 10.65, 9.29], [3.83, 6.65, 3.8], [2.13, 1.06, 5.12], [7.31, 7.94, 1.17], [2.21, 5.0, 9.69], [11.73, 6.68, 0.26], [5.51, 3.28, 4.06], [7.45, 5.22, 8.67], [3.73, 3.28, 9.89], [8.73, 1.16, 6.09], [1.9, 5.99, 2.67], [4.5, 5.16, 0.39], [11.96, 1.19, 0.84], [6.61, 4.89, 12.05], [1.58, 0.46, 0.56], [11.03, 4.99, 8.33], [9.99, 10.98, 0.81], [0.78, 4.68, 6.07]]}}, "density": {"method": "It's an input.", "g_per_cm3": 2.24}, "pressure": {"method": "The static pressure at that density, in r²SCAN+rVV10 by our DFT code.", "known_error": "It was within 1.5 GPa of VASP's in 19 films. It depends on the quench, and isn't a prediction of a deposited film's stress.", "gpa": -1.7}, "thermal_conductivity": {"method": "Calculated by the harmonic theory of Allen and Feldman, in r²SCAN+rVV10 without spin, by our plane-wave PAW DFT code. That relaxed the cell's atoms again at its volume, to 0.003 eV/Å, and found its force constants by perturbation theory, at 500 eV and the k-point (¼, ¼, ¼). They were interpolated to 4×4×4 wavevectors. The long-ranged forces of the Born charges are left out in this cell, where the filled and empty levels at that k-point, which may be a defect's, lie within 0.5 eV, and the levels there are smeared by 0.05 eV. A mode's diffusivity sums its couplings to the others by the heat flux, and we gave that sum's delta function a Gaussian's standard deviation of 1.1 meV, which is four spacings of the lower half of the modes. The modes have Bose–Einstein statistics, and the structure is frozen at every temperature. Anharmonicity, the long free paths of sound waves, any electrons' heat and a film's interfaces are left out.", "known_error": "It failed its check, and can read far too low. For 17 films of silicon nitride, silicon and carbon at room temperature, it gave a median 0.7 of the measured value, and 0.4 to 1.0 for eight in ten. It told them apart no better than one constant does. Hydrogenated silicon came out at a third of the measured value, and a bulk diamond-like carbon at under a tenth. Three carbon films read 0.8 to 1.5 at room temperature, and 0.4 to 0.9 at 100 K.", "cautions": ["Some of these results are doubtful; see the notes after them."], "at_300_k_w_per_m_k": 0.764, "along_x_y_and_z_at_300_k_w_per_m_k": [0.727, 0.732, 0.833], "by_temperature_w_per_m_k": {"100 K": 0.444, "150 K": 0.596, "200 K": 0.682, "250 K": 0.732, "300 K": 0.764, "400 K": 0.799, "500 K": 0.816, "600 K": 0.826}, "notes_on_the_results": {"cautions": ["In this cell, halving or doubling the Gaussian changes the value at 100 K by 13%."]}}, "run_times": ["r²SCAN+rVV10 relaxation, perturbation theory and Allen–Feldman sums in our DFT code (103 atoms): 1,394 s on 16 vCPUs (AMD EPYC)."]}